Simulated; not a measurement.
{"formula": "LiH2C5O4", "space_group": "P-1", "property": "vacancy", "of": {"defect": "C vacancy", "site": ["C", "2i", 0.2501, 0.4278, 0.8815], "charge": 0}, "method": {"name": "r²SCAN supercell, relaxed in a fixed cell", "program": "dft", "known_error": "In 25 pure metals the vacancy's energy was 0.3 eV from the measured one on average and up to 1.1 eV off, and five vacancies other than O's in compounds with a gap were 0.2 to 1.1 eV too low; no alloy or metallic compound was checked, and of magnetic compounds only two oxides, whose O vacancies were 0.3 and 0.9 eV too high."}, "notes": ["It is in a supercell of 96 atoms that repeats every 10.1 Å.", "Only the neutral defect was calculated, though in a crystal with a gap a charged one may cost less.", "An element's sites are numbered in the order in which the structure lists them.", "The remaining notes are on the crystal's structure and ground state.", "The gap in r²SCAN is typically 20 to 30% too narrow, by our tests."], "caution": "Some of these results are doubtful; see the notes after them.", "values": {"formation_energy_with_its_atom_put_in_its_element_eV": 1.51, "the_same_with_no_atom_moved_eV": 7.71, "element_as": "graphite (space group P6_3/mmc)", "change_of_net_moment_muB": 0.0}, "structure": {"cell": {"a": 5.067, "b": 7.146, "c": 7.271, "alpha": 83.01, "beta": 75.9, "gamma": 81.79}, "sites": [["Li", "2i", 0.2494, 0.0308, 0.387], ["H", "2i", 0.1775, 0.1654, 0.0439], ["H", "2i", 0.3523, 0.4382, 0.3339], ["C", "2i", 0.0985, 0.3135, 0.0262], ["C", "2i", 0.1472, 0.6208, 0.8538], ["C", "2i", 0.2501, 0.4278, 0.8815], ["C", "2i", 0.2762, 0.7684, 0.7056], ["C", "2i", 0.4934, 0.6768, 0.2317], ["O", "2i", 0.1217, 0.8976, 0.6405], ["O", "2i", 0.2997, 0.5827, 0.3378], ["O", "2i", 0.4643, 0.2412, 0.3427], ["O", "2i", 0.467, 0.8507, 0.2205]], "relaxed_in": "r²SCAN", "starting_structure": "a measured one from the Crystallography Open Database"}, "ground_state": {"method": "r²SCAN", "program": "dft", "energy_above_hull_meV_per_atom": 135, "magnetic_order": "none"}, "notes_on_the_results": {"notes": ["Of the sites that DFT relaxed, the cheapest is C3.", "Relaxing moves the nearest atoms: 3 C by between 0.21 Å inwards and 1.21 Å outwards. The distances that shorten by 0.4 Å or more, to under 3.6 Å, are 1 H–O from 1.44 to 0.97 Å, 1 C–C from 2.41 to 1.43 Å, 1 Li–O from 3.07 to 2.66 Å, 1 Li–O from 3.98 to 2.75 Å, 1 C–C from 2.72 to 2.29 Å, 1 C–C from 2.83 to 2.30 Å and 40 more, which may include new bonds. Further out, 1 Li, 3 H, 2 C and 3 O move by 0.6 to 1.4 Å.", "The crystal's gap in r²SCAN is 3.33 eV, and the vacancy leaves 2.0 electrons in it, about 0.4 eV above the valence band, and 4.0 electrons in it, about 1.4 eV above the valence band. Further filled levels lie up to about 0.2 eV above the valence band.", "A learned potential (PET-OMat) gave DFT its first guesses. It also pushed the atoms around this vacancy to look for other minima, and the lowest that it reached in that way led DFT to the same energy as another starting structure. From the undistorted crystal, DFT reached the same energy. Also relaxed: C2, 0.45 eV higher (its largest move is H's 1.34 Å, its shortest new contact is C–C at 1.42 Å and its highest filled level lies about 1.5 eV above the valence band). Further sites were relaxed only with that potential, which puts C5, C1 and C4 higher, though it can misrank them.", "The crystal lies above a mixture that has elemental C, so C's chemical potential in it may be above the element's, which would raise the energy by as much."]}, "run_times": {"this_property": ["The learned potential PET-OMat, relaxations of a supercell with a vacancy (95 atoms, 5 defect positions): 5.3 min on 16 vCPUs (AMD EPYC).", "r²SCAN relaxation in a fixed cell, 6 runs (8 k-points): from 32 s (96 atoms, 10 steps) to 59 s (95 atoms, 18 steps) on 16 vCPUs, summing to 4.4 min.", "r²SCAN single point, 14 runs: from 6 s (24 atoms, 108 k-points) to 36 s (95 atoms, 3×3×3 k-mesh) on 16 vCPUs (AMD EPYC), summing to 5.3 min.", "r²SCAN single point (24 atoms, 32 k-points): 9 s on 4 vCPUs (AMD EPYC).", "r²SCAN single point, 2 runs (95 atoms, 8 k-points, spin-polarised): 5.6 to 5.8 min each on 4 vCPUs (Intel Xeon).", "Together these used 4.8 vCPU-hours.", "Its runs, timed or not, include those on the perfect crystal, but not any shared ones behind its element's energy."]}}